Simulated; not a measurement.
{"formula": "CeScSi", "space_group": "I4/mmm", "property": "magnetic moments under pressure", "method": {"name": "r²SCAN, from cells of slightly less and more volume with the shape and atoms relaxed, at 0 K", "program": "dft", "known_error": "In our tests of r²SCAN on three strongly magnetic metals, the net moment's fall with pressure was within 12% of the measured one in two of them, but three times too small in YFe₂, and in 29 crystals whose d ln m/d ln V was 1 or more, another meta-GGA found no magnetic order in half, and typically differed by a factor of two in the rest."}, "notes": ["The remaining notes are on the crystal's structure and ground state.", "r²SCAN leaves the 4f electron of trivalent Ce at the Fermi level, which can make an insulator a metal. A partly filled 4f shell has several states in r²SCAN, and a calculation can end in one that is up to 0.1 eV per atom above the lowest.", "r²SCAN can give a metal moments that are too large, or that the real one lacks, and can choose the wrong order."], "structure": {"cell": {"a": 4.307, "c": 16.01}, "sites": [["Ce", "4e", 0, 0, 0.1777], ["Sc", "4c", 0, 0.5, 0], ["Si", "4e", 0, 0, 0.3798]], "relaxed_in": "r²SCAN", "starting_structure": "a measured one from the Crystallography Open Database"}, "values": {"log_moment_slope_with_log_volume": null, "hydrostatic_bulk_modulus_GPa": null}, "ground_state": {"method": "r²SCAN", "program": "dft", "energy_above_hull_meV_per_atom": 4, "magnetic_order": "ferromagnetic"}, "notes_on_the_results": {"notes": ["Under pressure the energy jumps in a strained cell, as it does where the electrons end in another state, so no slope is given."]}, "run_times": {"this_property": ["r²SCAN relaxation in a fixed cell, 3 runs (6 atoms, 576 k-points, spin-polarised, 3 steps): 48 s to 3.3 min each on 16 vCPUs (AMD EPYC), summing to 5.0 min."]}}